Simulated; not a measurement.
{"step": "CH3OH* → CH2OH* + H*", "face": "Ti₅Si₃(0001)", "about": "Part of a network of reactions for the thermal atomic layer deposition of Ti5Si3 on itself. The slab was cut from the crystal at rev-vdW-DF2's lattice (a = 7.444, c = 5.105 Å), and is 7.7 Å thick, with its lowest 53% of atoms held and Si and Ti outermost. In rev-vdW-DF2 it had the lowest surface energy of 13 endings of 3 low-index faces that aren't polar, each in its smallest cell, at chemical potentials midway between those of the film's equilibria with its two neighbouring solids. It's a magnet in rev-vdW-DF2, with up to 0.3 μB on an atom, and the learned potentials that proposed its structures take no spin. In rev-vdW-DF2's tests of this slab with Cl, CO and an adatom, a finer k-mesh than the energies' moved an energy of adsorption by up to 0.005 eV (0.2%), and more held layers by 0.08 eV (3.8%), where the percentages are of those energies' mean size. The moments lie in the slab's held underside, and the calculated crystal has none. They vary by a few μB a cell with the method and the k-mesh, at little cost in energy. r²SCAN+rVV10 would make the clean slab a stronger magnet, and 10 meV an atom lower than without spin, but that state isn't used.", "method": "Plane-wave PAW DFT in our DFT code. rev-vdW-DF2 made the structures and vibrations, from starts that learned potentials proposed, and r²SCAN+rVV10, optB88-vdW and RPBE are single points on those structures. optB88-vdW is close kin to rev-vdW-DF2, so their agreement shows little, and RPBE has no dispersion, so it binds large fragments too weakly. A star marks what is adsorbed. Each fragment is alone in its cell on a clean face, where a film that grows is crowded and rough. Energies are electronic, with no zero-point energy unless they say so. The slab is Ti54Si36, with its lowest 48 atoms held, in a cell of 1.44 nm² by 25 Å, with a dipole correction. Its k-mesh is 2×2 shifted for structures and 3×3 shifted for energies, which are extrapolated from a Gaussian smearing of 0.2 eV. Each energy had a search for lower electronic states. rev-vdW-DF2's also tested for a magnet, and the other methods have spin only where it found one. Wavenumbers are with the slab held still, so by the reduced mass the stretch of a bond to one of its atoms is too low, by up to about half where that atom is much the lighter. Reactants and products are each at their lowest found, and apart, from runs that aren't among those timed here. Free molecules and solids were relaxed in rev-vdW-DF2 too, in cells and meshes of their own, and each method has one cutoff for them and the slab. Atoms count as bonded within 1.22 times the sum of their covalent radii plus 0.1 Å, and hollows of different stacking aren't told apart.", "search": "The learned potential PET-MAD began 18 scans and 40 guesses with the bonds half made, and refined the lowest, which it also tried at 24 other places. Another learned potential climbed from 32 copies of the lowest tops. DFT tried 1 of the lowest paths, and a lower one may exist. Moves between sites and conformers are taken to be faster than the step. One calculator jumped between all these structures, which is the likely cause of any warning on its trajectory's energy.", "known_errors": ["Against 15 barriers of small molecules on Ru, Rh, Ir and NiAl, derived from measurements (three are those of functionals that match molecular beams, one of them RPBE), the mean absolute error was 0.41 eV (46% of the mean size) in rev-vdW-DF2, 0.50 (55%) in r²SCAN+rVV10, 0.35 (39%) in optB88-vdW and 0.16 (18%) in RPBE. On average rev-vdW-DF2 put the 7 from the gas 0.56 eV (77%) too low, the 5 splittings on the surface 0.29 eV (31%) too low and the 3 recombinations 0.28 eV (22%) too high. In rev-vdW-DF2, 29 differences between them of over 0.2 eV (0.87 on average) were 58% off, and 86% had the right sign. So rev-vdW-DF2 missed our pass mark (0.2 eV and 25%, with differences under 50% off and 85% right in sign). RPBE met it. Trends between faces are barely tested. No measured case had a halogen, a precursor or a large ligand, or was on Mo or a silicide.", "A random 162 steps were searched again on PET-MAD alone, about three times as hard and from another seed. In rev-vdW-DF2 its top was over 0.1 eV lower (about 14% of a typical barrier) in 24, and that much higher in 11. Only 10 of the lower ones were converged saddles that lead to the products, and those were at most 0.5 eV lower.", "As a test of the program alone, VASP made r²SCAN+rVV10 single points on the same structures for 1099 steps of smaller fragments without spin. Its barriers differed from our DFT code's by a mean 0.004 eV (0.6% of their mean size), and by at most 0.03."], "outcome": "The top is a saddle that was converged on DFT's forces, with a negative curvature along its mode. DFT relaxations from its two sides gave the structures before and after it. Those could stop at 0.05 eV/Å, so either may be a shelf and no true minimum.", "top_above_the_reactants_eV": {"rev-vdW-DF2": 0.66, "r²SCAN+rVV10": 0.71, "optB88-vdW": 0.75, "RPBE": 0.94, "range": "0.28 eV, 37% of their mean size (0.09 eV without RPBE)"}, "top_above_the_free_molecule_eV": {"rev-vdW-DF2": -0.41, "r²SCAN+rVV10": -0.48, "optB88-vdW": -0.35, "RPBE": 0.42, "range": "0.90 eV, 217% of their mean size (0.13 eV without RPBE)", "signs": "differ, but only by RPBE's"}, "reaction_energy_eV": {"rev-vdW-DF2": -1.76, "r²SCAN+rVV10": -1.87, "optB88-vdW": -1.67, "RPBE": -1.3, "range": "0.57 eV, 35% of their mean size (0.20 eV without RPBE)", "signs": "agree"}, "rates": {"about": "By transition-state theory, at kT/h over the highest in free energy of the top and the two sides, with no tunnelling, diffusion or count of equivalent paths. Where two fragments meet, a constant is per site, and is to be multiplied by both coverages. The adsorbate's atoms vibrate harmonically on a rigid slab, with imaginary modes and those under 50 cm⁻¹ raised to that, which understates the entropy of what is loosely bound.", "°C": [200, 300, 400], "forward": {"rev-vdW-DF2_zero_point_change_to_the_top_eV": -0.17, "rev-vdW-DF2_prefactor_over_the_top_at_300_°C_per_s": "7.6e+11", "log10_rate_constant_per_s": {"rev-vdW-DF2": [6.6, 7.6, 8.2], "r²SCAN+rVV10": [6.2, 7.2, 7.9], "optB88-vdW": [5.7, 6.8, 7.6], "RPBE": [3.7, 5.1, 6.2], "range": [2.9, 2.5, 2.0], "range_without_RPBE": [0.9, 0.8, 0.6]}}, "backward": {"rev-vdW-DF2_zero_point_change_to_the_top_eV": -0.02, "rev-vdW-DF2_prefactor_over_the_top_at_300_°C_per_s": "4.1e+13", "log10_rate_constant_per_s": {"rev-vdW-DF2": [-12.1, -7.5, -4.3], "r²SCAN+rVV10": [-13.7, -8.9, -5.5], "optB88-vdW": [-12.1, -7.5, -4.3], "RPBE": [-10.2, -6.0, -3.0], "range": [3.5, 2.9, 2.5], "range_without_RPBE": [1.6, 1.4, 1.2]}}, "from_the_gas": {"about": "Of an ideal gas that is trapped at every collision, and then either leaves or takes this step, on 15 sites a nm².", "collisions_per_site_and_s_at_10_Pa": [14000.0, 13000.0, 12000.0], "log10_chance_per_collision": {"rev-vdW-DF2": [0.0, -0.1, -0.4], "r²SCAN+rVV10": [0.0, 0.0, -0.2], "optB88-vdW": [-0.1, -0.4, -0.8], "RPBE": [-7.7, -7.0, -6.5], "range": [7.7, 7.0, 6.3], "range_without_RPBE": [0.1, 0.4, 0.6]}}}, "in_rev-vdW-DF2": {"apart": {"CH3OH*": "O to 1 Ti", "CH2OH*": "C to 3 Ti; O to 1 Ti", "H*": "H to 3 Ti"}, "along_the_path": {"before": {"eV_against_the_top_on_the_structures_mesh": -0.61, "parting_C1–H4_Å": 1.1, "bonded": "O to 1 Ti"}, "top": {"eV_against_the_top_on_the_structures_mesh": 0.0, "parting_C1–H4_Å": 1.46, "bonded": "C to 1 Ti; H to 3 Ti; O to 1 Ti"}, "after": {"eV_against_the_top_on_the_structures_mesh": -1.23, "parting_C1–H4_Å": 2.5, "bonded": "C to 1 Si and 1 Ti; H to 3 Ti; O to 1 Ti"}}, "at_the_top": {"bonds_to_the_slab_Å": {"C1–Ti(s)": [2.42], "H4–Ti(s)": [1.95, 1.98, 2.09], "O5–Ti(s)": [2.19]}, "own_bonds_Å": {"C1–H2": 1.09, "C1–H3": 1.1, "C1–O5": 1.42, "O5–H6": 0.99}, "bader_charge_e": -0.46, "bader_charges_e": {"C1": 0.29, "H2": 0.07, "H3": 0.05, "H4": -0.35, "O5": -1.08, "H6": 0.56}, "work_function_eV": {"clean": 4.54, "with_it": 4.17}, "d_band_centre_of_the_bonded_atoms_when_clean_eV": 0.95, "moment_of_the_cell_μB": {"clean": 2.07, "with_it": 2.69}, "largest_move_of_a_slab_atom_Å": 0.26, "wavenumbers_cm-1": "925i 94 115 170 262 379 550 696 937 1040 1102 1155 1237 1314 1384 2953 3066 3339", "structure_Å": "C1 0.00 0.00 2.02; H2 0.76 0.52 2.61; H3 -0.07 -1.07 2.28; H4 0.71 0.18 0.75; O5 -1.22 0.72 2.15; H6 -1.98 0.10 1.99; Ti(s) -0.87 1.05 0.01; Ti(s) 0.69 -1.55 -0.22; Ti(s) 2.30 1.07 -0.26"}}, "notes": ["No barrier was sought between the gas and its adsorbed state."], "doubts": ["Some of these results are doubtful; see the notes after them."], "notes_on_the_results": {"doubts": ["CH3OH* has no spin in r²SCAN+rVV10, which would make the slab a stronger magnet. Its energy includes rev-vdW-DF2's change with spin less the clean slab's, of -0.01 eV.", "CH3OH* had the program's warning on its electronic state: unconfirmed state.", "CH2OH* has no spin in r²SCAN+rVV10, which would make the slab a stronger magnet. Its energy includes rev-vdW-DF2's change with spin less the clean slab's, of -0.03 eV.", "CH2OH* had the program's warning on its electronic state: unconfirmed state.", "H* has no spin in r²SCAN+rVV10, which would make the slab a stronger magnet. Its energy includes rev-vdW-DF2's change with spin less the clean slab's, of -0.03 eV.", "H* had the program's warning on its electronic state: changed order, unconfirmed state.", "The top has no spin in r²SCAN+rVV10, which would make the slab a stronger magnet. Its energy includes rev-vdW-DF2's change with spin less the clean slab's, of -0.02 eV.", "The top had the program's warning on its electronic state: unconfirmed state."]}, "run_times": ["a search for a fragment's poses with the learned potential PET-MAD (96 atoms): 261 s on 16 vCPUs (AMD EPYC).", "a search for a step's saddles with the learned potential PET-MAD (96 atoms): 2,093 s on 16 vCPUs (AMD EPYC).", "rev-vdW-DF2 search for a saddle and its ends in our DFT code, with the learned potential PET-MAD choosing the steps (96 atoms): 4,678 s on 16 vCPUs (Intel Xeon).", "rev-vdW-DF2 relaxation of a slab in our DFT code (90 atoms): 360 s on 16 vCPUs (AMD EPYC).", "rev-vdW-DF2 single point on a slab in our DFT code, with a search for lower electronic states, 5 runs (90 to 96 atoms): 38 to 9,352 s each on 16 vCPUs (AMD EPYC, Intel Xeon).", "r²SCAN+rVV10 single point on a slab in our DFT code, with a search for lower electronic states, 2 runs (90 to 96 atoms): 287 to 334 s each on 16 vCPUs (AMD EPYC, Intel Xeon).", "optB88-vdW single point on a slab in our DFT code, with a search for lower electronic states, 2 runs (90 to 96 atoms): 889 to 1,762 s each on 16 vCPUs (AMD EPYC, Intel Xeon).", "RPBE single point on a slab in our DFT code, with a search for lower electronic states, 2 runs (90 to 96 atoms): 1,175 to 1,653 s each on 16 vCPUs (AMD EPYC, Intel Xeon).", "searches for saddles and their ends with a learned potential, and not DFT (96 atoms): 29 s on one shared H100.", "rev-vdW-DF2 force constants of an adsorbate by finite differences in our DFT code (96 atoms): 1,679 s on 16 vCPUs (Intel Xeon)."]}